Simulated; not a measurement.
{"formula": "Ir3Si5", "space_group": "P2_1/c", "property": "point defect", "of": {"defect": "Si vacancy", "site": ["Si", "4e", 0.2587, 0.5123, 0.7052]}, "method": {"name": "r²SCAN supercell at one k-point, searched from several starting structures in PBEsol, corrected for its size, and set against HSE06's band edges", "program": "VASP 6.6.1, with our DFT code for the band edges and the permittivity, and pydefect 0.10.1 for the correction", "known_error": "This sort of defect wasn't checked systematically, but donors' levels deeper than 0.1 eV were 0.4 eV from measured ones on average, and anion vacancies' 0.6 eV; formation energies were 0.5 eV off for Schottky and Frenkel pairs, nearly all in halides, and a like calculation of neutral oxygen vacancies was 0.8 eV off."}, "notes": ["This method has missed carriers that trap themselves on low-spin Co in its oxides, so it may miss one on Ir here, and a level near a band edge may in truth be deeper.", "The remaining notes are on the crystal's structure and ground state.", "In an intermetallic compound, boride, carbide or silicide of a transition metal, the gap in r²SCAN can be too wide as well as too narrow."], "caution": "Some of these results are doubtful; see the notes after them.", "structure": {"cell": {"a": 6.427, "b": 14.223, "c": 11.563, "beta": 116.51}, "sites": [["Ir", "4e", 0.0491, 0.2475, 0.2557], ["Ir", "4e", 0.0801, 0.5432, 0.2725], ["Ir", "4e", 0.2332, 0.6642, 0.9941], ["Ir", "4e", 0.236, 0.6662, 0.6329], ["Ir", "4e", 0.4283, 0.0983, 0.1111], ["Ir", "4e", 0.4324, 0.0933, 0.6033], ["Si", "4e", 0.0482, 0.1495, 0.0912], ["Si", "4e", 0.0732, 0.1573, 0.4316], ["Si", "4e", 0.1339, 0.1094, 0.6716], ["Si", "4e", 0.1387, 0.1133, 0.8912], ["Si", "4e", 0.2569, 0.5105, 0.924], ["Si", "4e", 0.2587, 0.5123, 0.7052], ["Si", "4e", 0.328, 0.5566, 0.165], ["Si", "4e", 0.3507, 0.5627, 0.5086], ["Si", "4e", 0.3827, 0.7482, 0.8562], ["Si", "4e", 0.4473, 0.2197, 0.3066]], "relaxed_in": "r²SCAN", "starting_structure": "a calculated one from the Materials Project"}, "values": {"host_band_gap_eV": 1.5, "stable_charges": null, "transition_levels": [{"charges": "-3/-4", "above_valence_band_eV": null, "below_conduction_band_eV": null}], "formation_energy_with_fermi_level_at_valence_band_top_eV": {"-3": null, "-4": 4.56}, "formation_energy_with_fermi_level_in_mid_gap_eV": 1.56, "growth_for_these_energies": {"favours_the_defect": "most", "chemical_potentials_from_elements_at_0_K_eV": {"Si": -0.38}, "in_equilibrium_with": ["solid Ir₃Si₄ from the Materials Project"]}, "opposite_growth": {"chemical_potentials_from_elements_at_0_K_eV": {"Si": 0.0}, "in_equilibrium_with": ["elemental Si"], "adds_to_formation_energy_eV": 0.38}}, "ground_state": {"method": "r²SCAN", "program": "our DFT code", "energy_above_hull_meV_per_atom": 0, "magnetic_order": "none"}, "notes_on_the_results": {"notes": ["Charges from +2 to −4 were calculated, in a supercell of 128 atoms whose images lie 11.6 Å apart. There, at one mean-value k-point, away from Γ, VASP relaxed 17 defect structures with PBEsol, and then, with r²SCAN, the best at each charge that the defect held. A relaxation stops, often at its first step in the second functional, once it is predicted to gain under 4 meV more in the first or 8 meV in the second, and that gain is counted. One that runs out of steps may have up to 50 meV left. The size correction (after Kumagai and Oba) uses a static permittivity of 29 to 33 by axis. Of three sites it is on the one that is lowest at a charge of 0, by 0.32 and 0.32 eV in PBEsol. Its other charges were started only there, and on another site its levels may differ. Of the ten sites that Si has, only three were calculated.", "Aligned by the mean electrostatic potential, HSE06's valence-band top lies 0.29 eV below r²SCAN's, and its conduction-band bottom 0.11 eV above r²SCAN's, whose gap is 1.10 eV with the supercell's settings. These values leave out spin–orbit coupling, which narrows the ground state's gap by 0.06 eV. Unless it is said below, a deep level stays put while those edges move, so its depth changes by that edge's shift.", "The level (−3/−4) isn't settled: at a charge of −3, its hole might trap itself in so polar a crystal, and no distortion that would trap it was calculated. At a charge of 0 and −2 the hole has a wide orbital made of the band's own states, so that hole's energy is counted from the valence-band top, and moves with it from r²SCAN to HSE06.", "At a charge of 0, its 4 nearest Ir (at first 2.32 to 2.50 Å away) move about 0.05 Å outwards, and its 5 nearest Si (at first 2.54 to 2.70 Å away) move about 0.1 Å inwards. At a charge of −2, its 4 nearest Ir (at first 2.32 to 2.50 Å away) move about 0.05 Å outwards, and its 5 nearest Si (at first 2.54 to 2.70 Å away) move about 0.15 Å inwards. At a charge of −4, its 4 nearest Ir (at first 2.32 to 2.50 Å away) move about 0.1 Å outwards, and its 5 nearest Si (at first 2.54 to 2.70 Å away) move about 0.2 Å inwards.", "These further numbers aren't settled. States at a charge of −1 and −3 aren't counted, since a carrier might trap itself more deeply. If they are counted, then by r²SCAN's own states, at +2, +1, 0, −1, −2, −3 and −4, (0/−1) lies 0.09 eV above the valence-band top, (−1/−2) lies 0.16 eV above the valence-band top, (−2/−3) lies 0.34 eV above the valence-band top and (−3/−4) lies 0.43 eV above the valence-band top. A carrier in a wide orbital is counted from its band edge there, and moves with it from r²SCAN to HSE06. The energy of so spread a hole depends on the cell. At its one k-point, the perfect crystal's highest filled level lies 0.09 eV below the valence-band top.", "Whether a charge more positive than −3 is stable isn't known, since that turns on an energy that this method can't give.", "These numbers aren't settled, and are only for information. The charges that came out stable are 0, −2 and −4. With the Fermi level at the valence-band top, the formation energy came out at 3.71 eV at a charge of +2, 3.60 eV at +1, 3.55 eV at 0, 3.80 eV at −2 and 4.34 eV or less at −3. A bound isn't a run's energy, but that of the next charge with a weakly bound carrier added. Counted from the valence-band top, the runs put the level (0/−2) at 0.12 eV and the level (−2/−4) at 0.38 eV.", "With the Fermi level less than 0.36 eV below the conduction-band bottom its energy is below zero, so it would form until it had pushed the Fermi level back."]}, "run_times": {"this_property": ["Our DFT code, r²SCAN single point (64 atoms, 12 k-points): 14 s on 16 vCPUs (AMD EPYC).", "Our DFT code, HSE06 single point with band energies (64 atoms, 6 k-points, bands at 3 k-points): 5.0 min on 32 vCPUs (AMD EPYC).", "Our DFT code, r²SCAN single point with band energies (64 atoms, 24 k-points, bands at 4 k-points): 25 s on 16 vCPUs (AMD EPYC).", "Our DFT code, r²SCAN DFPT Γ-point phonons, permittivity and Born charges with their ground state (64 atoms, 36 k-points, further k-points of its own for the field's response): 37 min on 16 vCPUs (AMD EPYC).", "pydefect, finite-size charge corrections, 18 runs: 2 to 3 s each on 4 vCPUs (AMD EPYC), summing to 49 s.", "Its runs, timed or not, include those on the perfect crystal, and any on an element, but not those behind its hull of competing phases."]}}